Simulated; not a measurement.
{"formula": "Ac2NSeBr", "space_group": "C2/m", "property": "refractive index and optical absorption", "method": {"name": "r²SCAN+rVV10 by independent particles, moved to HSE06's gap, without excitons, local fields, phonons or spin–orbit coupling", "program": "dft", "known_error": "In our tests on 54 crystals with direct gaps over 1.2 eV, it missed the refractive index measured below the gap by 3% on average, while Abbe numbers were about a quarter too high, and absorption near the edge was often only half the measured."}, "notes": ["The onsets share the error of HSE06's gap. In our tests on 150 semiconductors to which it gave 1 to 4 eV, HSE06 missed the measured gap by 0.3 eV on average, and was up to about 1 eV too narrow in ionic ones.", "The remaining notes are on the crystal's structure and ground state.", "The gap in r²SCAN+rVV10 is typically 20 to 30% too narrow, by our tests."], "caution": "The crystal's structure or ground state is in some doubt; see the notes after the results.", "values": {"refractive_index_at_long_wavelengths": 2.28, "electronic_permittivity": 5.21, "refractive_index_at_589_nm": 2.41, "refractive_index_at_589_nm_by_polarisation": {"nearly perpendicular to the ab plane": 2.31, "along b": 2.45, "at 8° from a": 2.48}, "birefringence_at_long_wavelengths": 0.114, "birefringence_at_589_nm": 0.169, "abbe_number": null, "onset_of_direct_absorption_at_1_per_μm_eV": 2.79, "onset_above_band_gap_eV": 0.83, "onset_of_direct_absorption_at_10_per_μm_eV": 3.36, "direct_absorption_at_589_nm_per_μm": 0, "efficiency_of_an_ideal_solar_cell_0.5_μm_thick_by_direct_absorption_percent": 5.1}, "structure": {"cell": {"a": 16.642, "b": 4.262, "c": 9.258, "beta": 115.68}, "sites": [["Ac", "4i", 0.1135, 0, 0.3191], ["Ac", "4i", 0.3934, 0, 0.3098], ["N", "4i", 0.4431, 0, 0.602], ["Se", "4i", 0.2403, 0, 0.6865], ["Br", "4i", 0.0947, 0, 0.9431]], "relaxed_in": "r²SCAN+rVV10", "starting_structure": "a calculated one from the Alexandria database"}, "ground_state": {"method": "r²SCAN+rVV10", "program": "dft", "energy_above_hull_meV_per_atom": 48, "magnetic_order": "none"}, "notes_on_the_results": {"notes": ["Every transition is moved up by 0.63 eV, which makes the least direct gap 2.56 eV, as in HSE06. The band gap in HSE06 is 1.96 eV, and without phonons nothing is absorbed between the two.", "The transition across r²SCAN+rVV10's least direct gap, at Γ, is forbidden or nearly so: its Kane energy 2|p|²/m is under 0.01 eV. The first transition at that point whose mean Kane energy is 1 eV or more lies 0.45 eV higher.", "Some polarisation reaches 1 per μm at 2.77 eV, and at 3.45 eV all of them do, a spread of 0.68 eV. The first polarisation lies at 7° from a and the last perpendicular to the ab plane, 82° apart.", "Up to 10 eV, the mean ε₂, smoothed by 0.1 eV, has peaks of 2.0 at 3.5 eV and 7.8 at 7.3 eV.", "The mean index rises by 0.1347 from 656 to 486 nm, for an Abbe number of 10.5, which doesn't count, since the crystal absorbs at or near those wavelengths.", "Sunlight (AM1.5G) offers 15.6 mA/cm² above the band gap of 1.96 eV, of which a film 500 nm thick on a mirror, with no reflection at its front, absorbs 3.4 by direct transitions. With only the radiative loss of a perfect absorber with that gap, a film's efficiency would be 5.1%. With so indirect a gap a real film also absorbs with a phonon's help, as silicon does, and could be far more efficient.", "Spin–orbit coupling, which is left out, narrows the band gap by 0.05 eV, but hardly changes the least direct one.", "The remaining notes are on the crystal's structure and ground state.", "The crystal's relaxation moved far from the starting structure.", "The crystal's strongest bonds, judged by their lengths, formed layers before its relaxation, and now form a three-dimensional network."]}, "run_times": {"this_property": ["HSE06 single point with band energies (10 atoms, 60 k-points, bands at 5 k-points): 38 s on 32 vCPUs (Intel Xeon).", "r²SCAN+rVV10 single point with independent-particle optics, 2 runs (10 atoms, 60 k-points): 79 s (1 k-point for the optics, 68 empty bands) and 21 min (101 empty bands, k·p interpolation between the k-points) on 4 vCPUs (Intel Xeon).", "Together these used 1.8 vCPU-hours."]}}